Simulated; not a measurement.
{"formula": "PbHfGeO5", "space_group": "C2/c", "property": "effective masses", "method": {"name": "r²SCAN without spin–orbit coupling or phonons, as the bare bands' conductivity masses, averaged over each edge's carriers at 300 K", "program": "The DFT code and BoltzTraP2 26.3.1", "known_error": "Without spin–orbit coupling, masses in compounds of Tl, Pb, Bi, Po or At can be far off, and in our tests on two lead chalcogenides were about four times the measured ones or more."}, "notes": ["A carrier's mass is the harmonic mean over directions.", "The distance to the next band is the least at one k-point, among the states within 0.1 eV of the edge.", "Spin–orbit coupling on its heavy atoms can change the masses markedly.", "Coordinates of k are in the reciprocal axes of the conventional cell.", "The remaining notes are on the crystal's structure and ground state.", "The gap in r²SCAN is typically 20 to 30% too narrow, by our tests.", "With spin–orbit coupling a gap in r²SCAN is usually too narrow, so it needn't be nearer the real one than the gap without."], "structure": {"cell": {"a": 7.032, "b": 9.385, "c": 7.572, "beta": 114.18}, "sites": [["Pb", "4e", 0, 0.3213, 0.25], ["Hf", "4a", 0, 0, 0], ["Ge", "4e", 0, 0.6828, 0.25], ["O", "4e", 0, 0.0743, 0.25], ["O", "8f", 0.0988, 0.208, 0.6154], ["O", "8f", 0.193, 0.4279, 0.9126]], "relaxed_in": "r²SCAN", "starting_structure": "a calculated one from the Alexandria database"}, "values": {"electron_mass_mₑ": 1.2, "electron_masses_by_direction_mₑ": {"at 6° from the normal to the ab plane": 0.69, "at 6° from a": 1.1, "along b": 5.1}, "electron_density_of_states_mass_mₑ": 3.5, "effective_density_of_conduction_states_at_300_K_per_cm3": 1.7e+20, "conduction_bottom_at": "near k = (0.36, 0.19, −0.43)", "distance_to_the_next_conduction_band_eV": 0.59, "hole_mass_mₑ": 1.1, "hole_masses_by_direction_mₑ": {"along b": 0.74, "at 20° from the normal to the bc plane": 1.1, "at 20° from c": 2.4}, "hole_density_of_states_mass_mₑ": 1.2, "effective_density_of_valence_states_at_300_K_per_cm3": 3.4e+19, "valence_top_at": "Γ", "distance_to_the_next_valence_band_eV": 0.69}, "ground_state": {"method": "r²SCAN", "program": "dft", "energy_above_hull_meV_per_atom": 12, "magnetic_order": "none"}, "run_times": {"this_property": ["r²SCAN single point with band energies, 5 runs (16 atoms, 45 k-points): from 14 s (bands at 88 k-points) to 48 s (bands at 320 k-points) on 16 vCPUs (Intel Xeon), summing to 2.5 min.", "r²SCAN single point with band energies (16 atoms, 45 k-points, bands at 1 k-point): 11 s on 4 vCPUs (Intel Xeon).", "BoltzTraP2, band interpolation and Boltzmann transport (16 atoms, 3 bands, 592 irreducible k-points): 10 s on 4 vCPUs (AMD EPYC).", "Together these used 41 vCPU-minutes."]}}